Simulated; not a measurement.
{"formula": "SmCrO4", "space_group": "I4_122", "property": "refractive index and optical absorption", "method": {"name": "r²SCAN+U by independent particles, moved to HSE06's gap, without excitons, local fields, phonons or spin–orbit coupling", "program": "our DFT code", "known_error": "We have no test on magnets or with 4f electrons held in the core, and in our tests on 54 other crystals with direct gaps over 1.2 eV, it missed the refractive index measured below the gap by 3% on average."}, "notes": ["HSE06 can hold up moments and open a false gap in a compound that is really a metal, as many with one d electron or a mixed valence are.", "The onsets share the error of HSE06's gap. In our tests on 44 magnetic insulators of 3d metals, HSE06 missed the measured gap, mostly an edge of absorption, by 0.7 eV on average, and was usually too wide.", "Coordinates of k are in the reciprocal axes of the conventional cell.", "The remaining notes are on the crystal's structure and ground state.", "Sm is calculated as trivalent, with its 4f electrons held in the core, so their moment and levels are left out. Its PAW file is pslibrary's, regenerated with an added f projector that was set by agreement with VASP.", "Sm's empty 4f level may really lie below the conduction band, and narrow the gap.", "r²SCAN+U can choose the wrong magnetic order, or give one to a crystal that really has none.", "With a U, an order of the d orbitals can distort a crystal far more than it really does."], "caution": "Some of these results are doubtful; see the notes after them.", "structure": {"cell": {"a": 7.25, "c": 6.336}, "sites": [["Sm", "4a", 0, 0, 0], ["Cr", "4b", 0, 0, 0.5], ["O", "16g", 0.0052, 0.1799, 0.3291]], "relaxed_in": "r²SCAN+U (U = 1 eV on Cr)", "starting_structure": "a measured one from the Crystallography Open Database"}, "values": {"refractive_index_at_long_wavelengths": 2.13, "electronic_permittivity": 4.54, "refractive_index_at_589_nm": 2.45, "refractive_index_at_589_nm_by_polarisation": {"across c": 2.37, "along c": 2.6}, "birefringence_at_long_wavelengths": 0.184, "birefringence_at_589_nm": 0.233, "abbe_number": null, "onset_of_direct_absorption_at_1_per_μm_eV": 2.28, "onset_above_band_gap_eV": 0.21, "onset_of_direct_absorption_at_10_per_μm_eV": 2.4, "direct_absorption_at_589_nm_per_μm": 0, "efficiency_of_an_ideal_solar_cell_0.5_μm_thick_by_direct_absorption_percent": 10.0}, "ground_state": {"method": "r²SCAN+U", "program": "our DFT code", "energy_above_hull_meV_per_atom": 0, "magnetic_order_without_4f_moments": "ferromagnetic"}, "notes_on_the_results": {"notes": ["Every transition is moved up by 1.69 eV, which makes the least direct gap 2.28 eV, as in HSE06. The band gap in HSE06 is 2.07 eV, and without phonons nothing is absorbed between the two.", "The transition across r²SCAN+U's least direct gap, at a point near k = (0.33, 0.3, 0.19), is forbidden or nearly so: its Kane energy 2|p|²/m is under 0.01 eV. No transition at that point up to 3.0 eV higher has a mean Kane energy of 1 eV.", "Up to 9 eV, the mean ε₂, smoothed, has 5 peaks, of which the lowest in energy and the most prominent are 5.9 at 2.5 eV, 2.6 at 4.7 eV, 3.1 at 5.7 eV and 5.6 at 7.5 eV.", "The mean index doesn't rise from 656 nm to 486, where it is 2.32 and 1.17, so it has no Abbe number.", "Sunlight (AM1.5G) offers 13.1 mA/cm² above the band gap of 2.07 eV, of which a film 500 nm thick on a mirror, with no reflection at its front, absorbs 6.2 by direct transitions. With only the radiative loss of a perfect absorber with that gap, a film's efficiency would be 10.0%. That is as uncertain as the absorption near the edge.", "The shift exceeds the gap that it corrects, so the strength of the absorption near the edge is uncertain. Where that absorption is strong, the index is uncertain too, even at long wavelengths. In a magnet one shift for all transitions is crude, and those within an ion's own shell, which colour many such crystals, are missing. The 4f electrons of Sm are held in the core, so every transition from or to them is missing, and the real crystal can absorb light below these onsets.", "The remaining notes are on the crystal's structure and ground state.", "The crystal's structure is within 0.1 Å of space group I4_1/amd.", "The crystal's relaxation began in space group I4_1/amd with 12 atoms in the primitive cell, and didn't keep that symmetry.", "In our tests on oxides of tetravalent or pentavalent Cr, so narrow a gap in r²SCAN with a U was typically a quarter of HSE06's. So it may be several times too narrow, though the only one that we could set against measurement was too wide."]}, "run_times": {"this_property": ["Our DFT code, HSE06 single point with band energies (12 atoms, 45 k-points, bands at 7 k-points, spin-polarised): 13 min on 16 vCPUs (AMD EPYC).", "Our DFT code, r²SCAN+U single point with independent-particle optics, 2 runs (12 atoms, 256 k-points, spin-polarised): 58 s (1 k-point for the optics, 36 empty bands) and 5.7 min (57 empty bands) on 4 vCPUs (AMD EPYC).", "Together these used 3.8 vCPU-hours."]}}